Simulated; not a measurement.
{"title": "On α-AlF₃(01-12) with one added AlF₃ unit, one Al atom takes 2 hfac in exchange for the surface's halide", "sort": "ligand exchange", "process": "A model of a step in thermal atomic layer etching. Materials and reagents are varied systematically, so this pair needn't be a known or workable etch.", "surface": "α-AlF₃(01-12) with one added AlF₃ unit. The reacting atom is the added Al. It starts with 5 F as neighbours, of which 1 F is terminal.", "notation": "Each energy is that of its equation's right side less the left, so it's negative where energy is released. What isn't in square brackets is a gas. hfac is hexafluoroacetylacetonate.", "series": [{"series": "On fluorides and fluorinated surfaces, a metal atom takes 2 hfac in exchange for the surface's halide", "what_changes": "the surface", "here": "α-AlF₃(01-12) with one added AlF₃ unit"}, {"series": "On surfaces of AlF₃, a metal atom takes 2 hfac in exchange for the surface's halide", "what_changes": "the face or the site", "here": "α-AlF₃(01-12) with one added AlF₃ unit"}, {"series": "On α-AlF₃(01-12) with one added AlF₃ unit, one Al atom takes 2 of an anionic ligand in exchange for the surface's halide", "what_changes": "the ligand", "here": "hfac"}, {"series": "On α-AlF₃(01-12) with one added AlF₃ unit, one Al atom takes one hfac after another", "what_changes": "their number", "here": 2}], "method": {"slab": "The slab was cut from the crystal, at r²SCAN+rVV10's lattice, as a stoichiometric and nonpolar one whose ending the learned potential PET-MAD chose. Both its sides were relaxed in r²SCAN+rVV10 before its lowest atoms were held. One formula unit was then put on top, in the lowest place that the potential found, as a model of a rough surface. For this record DFT relaxed all but the 56 held atoms of the slab's 196 (Al₄₉F₁₄₇), in a periodic cell of 13.87 by 13.87 Å at 88° (1.92 nm²) that is 32.5 Å high.", "dft": "Plane-wave PAW DFT in our DFT code, with a cutoff of 570 eV (around which the plane waves fade out), the Γ point alone, Gaussian smearing of 0.02 eV and a dipole correction. Each gas is one molecule in a box, at the same cutoff. Structures were converged on r²SCAN+rVV10's own forces, to 0.03 eV/Å unless a doubt says otherwise, by our optimiser, in which a learned potential only chooses the next point. Each energy is then a single point with a search for lower electronic states, magnetic ones included. The values in HSE06-D3(BJ), rev-vdW-DF2, RPBE and ωB97M-V are such single points on r²SCAN+rVV10's structures, and not those methods' own minima or saddles. RPBE has no dispersion term, so can put a state that dispersion binds, as it does a large adsorbed molecule, far too high.", "search": "Each changed surface was searched with the potential PET-MAD-S 1.6, learned from r²SCAN without spin, with D3(BJ) added, in 288 to 480 relaxations from random starts, short hot dynamics, ligands placed anew and hops of anions. Only forms in which every ligand is whole and bonded to the reacting atom, and no other metal atom has moved by over 1.6 Å, were counted. Those counts include a deeper search, from new starts and with more moves of anions, for the surface with 2 hfac on its Al atom and 2 F fewer and the surface without its Al atom and 3 F. The vacancy was also searched without the limit on moves, which gained 0.1 eV at most. Molecules' shapes and spins were searched with the learned potential OrbMol-v2. DFT relaxed the lowest one or few of each, and its own lowest is given. A lower form may exist.", "crystal": "The bulk crystal is AlF₃ in the space group R-3c, relaxed in r²SCAN+rVV10, with a 5×5×5 mesh of k-points."}, "known_errors": ["This sort missed our check against the temperatures at which chlorosilanes and TiCl₄ begin to etch fluoride powders, which tests only an order. Over 17 cases, the energy of an atom's whole removal from one flat face in r²SCAN+rVV10 put 28 of 38 like pairs (74%) in the measured order, where the mark was 75% and chance gives 50%. Those cases rest on seven slabs, and no other ligand or sort of surface was tested.", "A search with twice the effort and another seed led DFT to a form of one of the changed surfaces over 0.1 eV lower in 11 of 46 repeated cases (by up to 1.33 eV). Those repeats were made without any deeper search. On halides, slabs with 1.5 to 2.1 times the atoms changed 12 cases' energies by 0.076 eV on average (2.1% of their mean size), and by at most 0.22. VASP, on the same structures and where it found the same total moments, changed 26 cases' energies by 0.035 eV on average (1.3% of their mean size), and by at most 0.18. A finer k-mesh changed 24 cases' energies by 0.007 eV on average (0.2% of their mean size), and by at most 0.08.", "With two or more ligands on the atom, one search alone can miss a far lower form. ", "Molecules and crystals passed our check of the changes between like cases, against measured or tabulated enthalpies, which include the vibrations that these energies lack. r²SCAN+rVV10's mean errors, with their shares of the enthalpies' mean size, were 0.17 eV (5%) for 19 sublimations of halides, 0.10 eV (9%) for 13 gaseous dimers and adducts, 0.31 eV (33%) for 9 gas reactions that each exchange two to four F for Cl (half of it from InF₃ alone) and 0.33 eV (35%) for 4 reactions that form gaseous acetylacetonates. In the first two groups its values mostly lie above the enthalpies. On r²SCAN+rVV10's structures the four shares were 4, 8, 50 and 52% in HSE06-D3(BJ); 11, 10, 39 and 46% in rev-vdW-DF2; 43, 42, 41 and 53% in RPBE; 4, 5, 35 and 24% in ωB97M-V.", "Energies are electronic ones, extrapolated to no smearing, with no zero-point, thermal or entropy terms and no spin–orbit coupling. They hold for this slab and coverage, and the slab's size wasn't varied for this case.", "These are differences between minima. No barrier was calculated, nor any decomposition of the ligands, and each gas is the one written molecule, though some would condense or form larger ones."], "doubts": ["Some of these results are doubtful; see the notes after them."], "values": [{"quantity": "energy to take up the last ligand from its acid", "definition": "[the surface with 1 hfac on its Al atom and 1 F fewer] + Hhfac → [the surface with 2 hfac on its Al atom and 2 F fewer] + HF", "eV": {"r²SCAN+rVV10": -0.9, "HSE06-D3(BJ)": -0.63, "rev-vdW-DF2": -0.57, "RPBE": 0.49, "ωB97M-V": -0.9}, "agreement": "The 4 methods with dispersion agree on the sign, and span 0.33 eV, or 37% of r²SCAN+rVV10's value. RPBE, without dispersion, has the opposite sign to r²SCAN+rVV10."}, {"quantity": "energy for the atom to leave with its ligands", "definition": "[the surface with 2 hfac on its Al atom and 2 F fewer] → [the surface without its Al atom and 3 F] + AlF(hfac)₂", "eV": {"r²SCAN+rVV10": 4.01, "HSE06-D3(BJ)": 3.16, "rev-vdW-DF2": 3.01, "RPBE": 0.17, "ωB97M-V": 3.78}, "agreement": "The 4 methods with dispersion agree on the sign, and span 1.00 eV, or 25% of r²SCAN+rVV10's value. RPBE, without dispersion, has the same sign as r²SCAN+rVV10."}, {"quantity": "energy for the atom to leave as its plain halide", "definition": "[the starting surface] → [the surface without its Al atom and 3 F] + AlF₃", "eV": {"r²SCAN+rVV10": 3.51, "HSE06-D3(BJ)": 3.19, "rev-vdW-DF2": 2.85, "RPBE": 1.82, "ωB97M-V": 3.32}, "agreement": "The 4 methods with dispersion agree on the sign, and span 0.66 eV, or 19% of r²SCAN+rVV10's value. RPBE, without dispersion, has the same sign as r²SCAN+rVV10."}, {"quantity": "energy of the whole removal from this site", "definition": "[the starting surface] + 2 Hhfac → [the surface without its Al atom and 3 F] + AlF(hfac)₂ + 2 HF", "eV": {"r²SCAN+rVV10": 2.44, "HSE06-D3(BJ)": 2.15, "rev-vdW-DF2": 2.02, "RPBE": 1.35, "ωB97M-V": 2.24}, "agreement": "The 4 methods with dispersion agree on the sign, and span 0.42 eV, or 17% of r²SCAN+rVV10's value. RPBE, without dispersion, has the same sign as r²SCAN+rVV10."}, {"quantity": "energy of the whole removal from the bulk crystal", "definition": "[one Al atom's share of the bulk crystal] + 2 Hhfac → AlF(hfac)₂ + 2 HF", "eV": {"r²SCAN+rVV10": 2.36, "HSE06-D3(BJ)": 2.1, "rev-vdW-DF2": 2.0, "RPBE": 1.35, "ωB97M-V": 2.17}, "agreement": "The 4 methods with dispersion agree on the sign, and span 0.36 eV, or 15% of r²SCAN+rVV10's value. RPBE, without dispersion, has the same sign as r²SCAN+rVV10."}], "notes": ["In the search for the surface with 1 hfac on its Al atom and 1 F fewer, the learned potential met a form 0.34 eV below its own lowest, in which a ligand was no longer bonded to the reacting atom, and which DFT didn't calculate. That form was passed over, so the state may be metastable."], "states": {"about": "All of these are r²SCAN+rVV10's, unless a key names another method. An atom's number is its place in the cell, and a bonded neighbour is any atom within about 1.3 times the sum of the covalent radii. A slab's gap and edges are those of the whole thin slab at its k-points, surface states and underside included, so they aren't the material's own. Where a molecule has no bound empty level, its LUMO is a state of its box. The dipole is the whole cell's, and is positive where its positive end is on top. Numbers differ from state to state. Positions are those of the reacting atom, its ligands and their bonded neighbours, or of the atoms around a vacancy, with the vacuum along +z.", "each": [{"state": "the starting surface", "formula": "Al₄₉F₁₄₇", "bonded_neighbours_Å": {"Al193": "F195 1.63, F181 1.83, F196 1.84, F194 1.84, F183 1.85"}, "bonds_that_tie_it_to_the_surface_Å": {"Al193": [1.83, 1.84, 1.84, 1.85]}, "bader_charges_e": {"Al193": 2.64}, "gap_eV": {"r²SCAN+rVV10": 6.67, "HSE06-D3(BJ)": 8.11}, "band_edges_from_the_vacuum_eV": {"r²SCAN+rVV10": {"highest_filled": -9.94, "lowest_empty": -3.27}, "HSE06-D3(BJ)": {"highest_filled": -11.13, "lowest_empty": -3.02}}, "dipole_e_Å": 0.18, "positions_Å": "F181 3.50 0.83 16.38; F183 1.04 3.36 16.57; Al193 2.30 2.06 16.99; F194 1.07 0.82 16.41; F195 2.34 2.02 18.61; F196 3.59 3.25 16.41"}, {"state": "the surface with 1 hfac on its Al atom and 1 F fewer", "formula": "Al₄₉C₅HO₂F₁₅₂", "other_starts_relaxed_by_dft_lie_higher_by_eV": [0.07, 0.21, 0.4], "bonded_neighbours_Å": {"Al192": "F194 1.62, F193 1.73, F180 1.73, O196 1.76"}, "bonds_that_tie_it_to_the_surface_Å": {"Al192": [1.73, 1.73]}, "ligands'_bonds_to_metal_atoms_Å": ["hfac: O196–Al192 1.76, F206–Al44 2.02, O208–Al45 1.86"], "rise_from_its_starting_place_Å": 0.55, "bader_charges_e": {"Al192": 2.62, "O196": -1.35, "O208": -1.32, "sum over the ligands": -0.86}, "gap_eV": {"r²SCAN+rVV10": 3.33, "HSE06-D3(BJ)": 4.2}, "dipole_e_Å": 1.2}, {"state": "the surface with 2 hfac on its Al atom and 2 F fewer", "formula": "Al₄₉C₁₀H₂O₄F₁₅₇", "other_starts_relaxed_by_dft_lie_higher_by_eV": [0.01, 0.29, 0.42], "bonded_neighbours_Å": {"Al192": "F193 1.75, F180 1.78, F199 2.23, O195 1.83, O221 1.83, O209 1.84"}, "bonds_that_tie_it_to_the_surface_Å": {"Al192": [1.75, 1.78]}, "ligands'_bonds_to_metal_atoms_Å": ["hfac: O195–Al192 1.83, F199–Al192 2.23, F205–Al44 2.05, O207–Al45 1.86", "hfac: O209–Al192 1.84, O221–Al192 1.83"], "rise_from_its_starting_place_Å": 0.58, "bader_charges_e": {"Al192": 2.63, "O195": -1.3, "O207": -1.32, "O209": -1.31, "O221": -1.31, "sum over the ligands": -1.71}, "gap_eV": {"r²SCAN+rVV10": 3.32, "HSE06-D3(BJ)": 4.2}, "band_edges_from_the_vacuum_eV": {"r²SCAN+rVV10": {"highest_filled": -7.86, "lowest_empty": -4.54}, "HSE06-D3(BJ)": {"highest_filled": -8.41, "lowest_empty": -4.2}}, "dipole_e_Å": 1.95, "positions_Å": "Al42 3.70 -3.08 14.57; Al44 0.67 7.37 14.60; Al45 0.58 3.85 14.84; F180 3.54 0.76 16.38; Al192 2.24 0.46 17.57; F193 0.98 0.09 16.40; O195 1.89 2.26 17.59; C196 2.52 3.15 18.20; C197 3.61 2.66 19.17; F198 3.15 2.72 20.42; F199 3.82 1.31 18.90; F200 4.76 3.28 19.10; C201 2.18 4.50 18.21; C202 1.12 4.98 17.48; C203 0.70 6.44 17.73; F204 -0.60 6.58 17.82; F205 1.11 7.19 16.59; F206 1.29 7.02 18.75; O207 0.41 4.39 16.61; H208 2.74 5.18 18.84; O209 1.23 0.22 19.08; C210 0.89 -0.89 19.60; C211 -0.18 -0.76 20.68; F212 -1.30 -0.26 20.15; F213 -0.46 -1.94 21.24; F214 0.25 0.07 21.64; C215 1.41 -2.13 19.26; C216 2.44 -2.19 18.33; C217 3.04 -3.56 17.99; F218 2.07 -4.42 17.73; F219 3.79 -4.02 18.98; F220 3.86 -3.46 16.89; O221 2.97 -1.21 17.75; H222 1.02 -3.03 19.71"}, {"state": "Hhfac", "formula": "C₅H₂O₂F₆", "bonded_neighbours_Å": {"H1": "O14 1.01"}, "bader_charges_e": {"H1": 0.65, "O14": -1.16}}, {"state": "HF", "formula": "HF", "bonded_neighbours_Å": {"H1": "F2 0.92"}, "bader_charges_e": {"H1": 0.72, "F2": -0.72}}, {"state": "the surface without its Al atom and 3 F", "formula": "Al₄₈F₁₄₄", "bonded_neighbours_Å": {"F180": "Al35 1.66", "F192": "Al45 1.66", "Al45": "F192 1.66, F173 1.84, F169 1.84, F182 1.85, F174 1.86, F168 1.90", "Al34": "F150 1.73, F173 1.76, F149 1.76, F148 1.76, F152 1.76", "Al47": "F146 1.73, F65 1.75, F169 1.76, F145 1.76, F175 1.76", "F182": "Al16 1.76, Al45 1.85", "Al16": "F101 1.73, F102 1.75, F100 1.76, F182 1.76, F103 1.76"}, "gap_eV": {"r²SCAN+rVV10": 6.76, "HSE06-D3(BJ)": 8.2}, "dipole_e_Å": 0.0, "positions_Å": "Al16 -2.95 3.88 14.53; Al34 3.98 3.88 14.53; Al45 0.55 3.86 14.92; Al47 0.38 0.41 14.53; F180 3.59 0.81 16.50; F182 -1.21 4.09 14.41; F192 0.24 4.27 16.49"}, {"state": "AlF(hfac)₂", "formula": "AlC₁₀H₂O₄F₁₃", "bonded_neighbours_Å": {"Al1": "F2 1.65, O29 1.83, O3 1.83, O17 1.89, O15 1.89"}, "bader_charges_e": {"Al1": 2.61, "F2": -0.87, "O3": -1.32, "O15": -1.28, "O17": -1.28, "O29": -1.32}, "homo_lumo_gap_eV": {"r²SCAN+rVV10": 3.45, "HSE06-D3(BJ)": 4.32}, "positions_Å": "Al1 11.35 9.92 8.15; F2 12.00 9.76 6.64; O3 10.23 11.32 8.51; C4 8.98 11.44 8.32; C5 8.45 12.84 8.65; F6 8.69 13.12 9.94; F7 9.07 13.75 7.91; F8 7.14 12.94 8.43; C9 8.12 10.45 7.88; C10 8.64 9.18 7.64; C11 7.70 8.03 7.22; F12 6.45 8.46 7.03; F13 8.14 7.48 6.09; F14 7.68 7.09 8.17; O15 9.84 8.84 7.77; H16 7.07 10.66 7.75; O17 12.74 11.03 8.80; C18 13.62 10.76 9.65; C19 14.66 11.88 9.84; F20 15.24 12.18 8.68; F21 15.62 11.53 10.71; F22 14.05 12.97 10.31; C23 13.72 9.58 10.40; C24 12.73 8.63 10.24; C25 12.75 7.35 11.08; F26 13.80 7.31 11.91; F27 11.64 7.28 11.82; F28 12.80 6.27 10.29; O29 11.75 8.68 9.43; H30 14.51 9.44 11.11"}, {"state": "AlF₃", "formula": "AlF₃", "bonded_neighbours_Å": {"Al1": "F4 1.63, F3 1.63, F2 1.63"}, "bader_charges_e": {"Al1": 2.6, "F4": -0.87}}]}, "notes_on_the_results": {"doubts": ["In the surface with 2 hfac on its Al atom and 2 F fewer the ligands come within 2.9 Å of their periodic images, so its energy is that of a crowded layer."]}, "run_times": ["r²SCAN+rVV10 relaxation in our DFT code, with the learned potential PET-MAD choosing the steps, 11 runs (192 to 222 atoms): 95 to 817 s each on 16 vCPUs (AMD EPYC).", "r²SCAN+rVV10 single point in our DFT code, with a search for lower electronic states, 11 runs (192 to 222 atoms): 101 to 233 s each on 16 vCPUs (AMD EPYC).", "search for low forms with the learned potential PET-MAD and D3(BJ), 7 runs (192 to 222 atoms): 4,066 to 7,557 s each on 16 vCPUs (AMD EPYC, Intel Xeon).", "search for low forms with the learned potential PET-MAD and D3(BJ) (196 atoms): 4,768 s on 32 vCPUs (AMD EPYC).", "rev-vdW-DF2 single point in our DFT code, with a search for lower electronic states, 5 runs (192 to 222 atoms): 75 to 123 s each on 16 vCPUs (AMD EPYC).", "RPBE single point in our DFT code, with a search for lower electronic states, 5 runs (192 to 222 atoms): 63 to 120 s each on 16 vCPUs (AMD EPYC, Intel Xeon).", "HSE06-D3(BJ) single point in our DFT code, with a search for lower electronic states, 2 runs (196 to 222 atoms): 17 to 23 s each on one H200.", "ωB97M-V single point in our DFT code, with a search for lower electronic states, 3 runs (196 to 222 atoms): 52 to 68 s each on one H200.", "HSE06-D3(BJ) single point in our DFT code, with a search for lower electronic states, 3 runs (192 to 209 atoms): 418 to 870 s each on 16 vCPUs (AMD EPYC).", "a run of our DFT code that needed more memory (209 atoms): 855 s on 16 vCPUs (AMD EPYC).", "search for a molecule's low forms with the learned potential OrbMol-v2, 4 runs (2 to 30 atoms): 16 to 238 s each on 8 vCPUs (AMD EPYC).", "r²SCAN+rVV10 relaxation of a molecule in our DFT code, with the learned potential OrbMol-v2 choosing the steps, 4 runs (2 to 30 atoms): 12 to 60 s each on 16 vCPUs (AMD EPYC).", "r²SCAN+rVV10 single point of a molecule in our DFT code, with a search for lower electronic states, 2 runs (15 to 30 atoms): 29 to 62 s each on 16 vCPUs (AMD EPYC).", "rev-vdW-DF2 single point of a molecule in our DFT code, with a search for lower electronic states, 2 runs (15 to 30 atoms): 20 to 34 s each on 16 vCPUs (AMD EPYC).", "RPBE single point of a molecule in our DFT code, with a search for lower electronic states, 2 runs (15 to 30 atoms): 13 to 21 s each on 16 vCPUs (AMD EPYC).", "HSE06-D3(BJ) single point of a molecule in our DFT code, with a search for lower electronic states (15 atoms): 19 s on one H200.", "ωB97M-V single point of a molecule in our DFT code, with a search for lower electronic states, 2 runs (15 to 30 atoms): 22 to 29 s each on one H200.", "r²SCAN+rVV10 single point of a molecule in our DFT code, with a search for lower electronic states, 2 runs (2 to 4 atoms): 29 to 32 s each on 8 vCPUs (AMD EPYC).", "rev-vdW-DF2 single point of a molecule in our DFT code, with a search for lower electronic states, 2 runs (2 to 4 atoms): 18 s each on 8 vCPUs (AMD EPYC).", "RPBE single point of a molecule in our DFT code, with a search for lower electronic states, 2 runs (2 to 4 atoms): 9 to 10 s each on 8 vCPUs (AMD EPYC).", "HSE06-D3(BJ) single point of a molecule in our DFT code, with a search for lower electronic states, 2 runs (2 to 4 atoms): 19 to 20 s each on 8 vCPUs (AMD EPYC).", "ωB97M-V single point of a molecule in our DFT code, with a search for lower electronic states, 2 runs (2 to 4 atoms): 63 to 66 s each on 8 vCPUs (AMD EPYC).", "ωB97M-V single point in our DFT code, with a search for lower electronic states, 2 runs (192 atoms): 1,727 to 2,219 s each on 16 vCPUs (AMD EPYC).", "HSE06-D3(BJ) single point of a molecule in our DFT code, with a search for lower electronic states (30 atoms): 20 s on one H100.", "r²SCAN+rVV10 single point of the bulk crystal in our DFT code, with a search for lower electronic states (8 atoms): 4 s on 16 vCPUs (AMD EPYC).", "rev-vdW-DF2 single point of the bulk crystal in our DFT code, with a search for lower electronic states (8 atoms): 4 s on 16 vCPUs (AMD EPYC).", "RPBE single point of the bulk crystal in our DFT code, with a search for lower electronic states (8 atoms): 3 s on 16 vCPUs (AMD EPYC).", "HSE06-D3(BJ) single point of the bulk crystal in our DFT code, with a search for lower electronic states (8 atoms): 42 s on 16 vCPUs (AMD EPYC).", "ωB97M-V single point of the bulk crystal in our DFT code, with a search for lower electronic states (8 atoms): 23 s on one H200."]}